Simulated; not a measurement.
{"formula": "Sc2Au17", "space_group": "R-3m", "property": "Mössbauer parameters", "of": {"nucleus": "197Au"}, "method": {"name": "r²SCAN", "program": "dft", "known_error": "Those of linear gold(I) were 11 to 38% too small, and those of square-planar gold(III) up to 1.9 mm/s off, most of all where the measured one is near zero. These runs use the DFT code's usual PAW data, as the ground state did."}, "notes": ["The hyperfine field rests on the calculated magnetic order, leaves out its orbital and dipolar parts, which can be as large, and isn't given as a value. It has hardly been tested at this nucleus, and may be several times off.", "Spin–orbit coupling is left out, which can move the gradients at and beside Au. In our tests it moved some heavy elements' by next to nothing, and Bi's in Bi₂Se₃ by over half.", "The gradients are those of the magnetic state, whose order, uneven filling of the orbitals or slight distortion can give a site a gradient or an asymmetry that the structure's symmetry forbids."], "caution": "The crystal's structure or ground state is in some doubt; see the notes after the results.", "structure": {"cell": {"a": 9.491, "c": 14.165}, "sites": [["Sc", "6c", 0, 0, 0.387], ["Au", "6c", 0, 0, 0.1019], ["Au", "9d", 0.5, 0, 0.5], ["Au", "18f", 0.344, 0, 0], ["Au", "18h", 0.1642, 0.8358, 0.505]], "relaxed_in": "r²SCAN", "starting_structure": "a guess, made by putting other elements into a known structure and scaling its cell"}, "values": {"sites": {"Au1": {"isomer_shift_mm_per_s": null, "quadrupole_splitting_mm_per_s": 0.83, "Vzz_1e21_V_per_m2": 7.8, "asymmetry": 0, "Vzz_axis": "along c (towards a neighbouring Au)", "contact_hyperfine_field_T": null}, "Au2": {"isomer_shift_mm_per_s": null, "quadrupole_splitting_mm_per_s": -1.78, "Vzz_1e21_V_per_m2": -15.8, "asymmetry": 0.63, "Vzz_axis": "at right angles to c", "contact_hyperfine_field_T": null}, "Au3": {"isomer_shift_mm_per_s": null, "quadrupole_splitting_mm_per_s": -2.37, "Vzz_1e21_V_per_m2": -21.2, "asymmetry": 0.56, "Vzz_axis": "at 30° to its shortest bond (to Au)", "contact_hyperfine_field_T": null}, "Au4": {"isomer_shift_mm_per_s": null, "quadrupole_splitting_mm_per_s": -2.12, "Vzz_1e21_V_per_m2": -19.3, "asymmetry": 0.47, "Vzz_axis": "at right angles to c", "contact_hyperfine_field_T": null}}}, "ground_state": {"method": "r²SCAN", "program": "dft", "energy_above_hull_meV_per_atom": 195, "magnetic_order": "ferromagnetic", "kind_of_order_is_decided_in_this_method": false}, "notes_on_the_results": {"notes": ["The parameters are for atoms at rest. Velocities are for the γ ray of 77.3 keV. The splitting has the sign of eQVzz, for the ground level's tabulated quadrupole moment Q of +547 mb (Stone, IAEA, INDC(NDS)-0833, 2021). A site's number counts its element's sites in the structure's order.", "At Au1 the isomer shift comes out as +0.65 mm/s.", "At Au1 the calculation gives a contact hyperfine field of +5.1 T, counted as positive along the crystal's net spin moment.", "At Au2 the isomer shift comes out as +0.08 mm/s.", "At Au2 the calculation gives a contact hyperfine field of −8.1 T, counted as positive along the crystal's net spin moment.", "At Au3 the isomer shift comes out as +0.85 mm/s.", "At Au3 the calculation gives a contact hyperfine field of −1.5 T, counted as positive along the crystal's net spin moment.", "At Au4 the isomer shift comes out as +0.78 mm/s.", "At Au4 the calculation gives a contact hyperfine field of −8.1 T, counted as positive along the crystal's net spin moment.", "By Löwdin's projections in the DFT code, Au2's d orbitals hold 9.76 electrons, and dxy + dx²−y² − (dxz + dyz)/2 − dz² is +0.04, with z along the axis of Vzz; Au3's d orbitals hold 9.77 electrons, and dxy + dx²−y² − (dxz + dyz)/2 − dz² is +0.03, with z along the axis of Vzz; Au4's d orbitals hold 9.71 electrons, and dxy + dx²−y² − (dxz + dyz)/2 − dz² is +0.02, with z along the axis of Vzz. These counts move charge from anions to cations, so they compare only between sites with like neighbours, and to about 0.03 electron. A positive imbalance makes Vzz more positive, but uneven p orbitals, which aren't counted, often outweigh it.", "The isomer shift is against a source in Pt, from the density at the nucleus by a straight line that is fitted to the measured shifts of 12 sites. It misses those by nearly a fifth of their range, so the shift isn't given as a value.", "The remaining notes are on the crystal's structure and ground state.", "The crystal's relaxation moved far from the starting structure.", "The magnetic order is undecided, since the lowest states are too close to rank with confidence. DFT often gives a metal weak moments that the real one lacks, so this one's may not be real."]}, "run_times": {"this_property": ["r²SCAN single point with electric field gradients (38 atoms, 196 k-points, spin-polarised): 4.7 min on 16 vCPUs (Intel Xeon).", "r²SCAN single point with electric field gradients on a coarser k-mesh as a check, 3 runs (38 atoms, 108 k-points, spin-polarised): 94 s to 3.1 min each on 16 vCPUs (Intel Xeon), summing to 6.8 min.", "r²SCAN search for the lowest filling of the orbitals with electric field gradients on a coarser k-mesh as a check (38 atoms, 108 k-points, spin-polarised): 6.2 min on 16 vCPUs (Intel Xeon).", "r²SCAN single point (38 atoms, 162 k-points, spin-polarised): 6.8 min on 16 vCPUs (Intel Xeon).", "Together these used 6.5 vCPU-hours."]}}